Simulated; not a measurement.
{"formula": "V12Fe3Ni", "space_group": "Pmmm", "property": "magnetic ground state among collinear orders", "method": {"name": "r²SCAN", "program": "dft", "known_error": "On metals of V to Ni other than oxides and halides in our tests, it told rightly whether a magnet has a net moment or is an antiferromagnet in 82 of 96, made strong magnets' net moments 14% too large on average, and gave moments to 13 of 22 that have no magnetic order. Its competing phases and elements may have used any of our builds. Put on one zero, their energies agreed within 0.13 meV per atom in nine of ten, but about one magnetic run in fifty ended in another state."}, "notes": ["The moments are spins alone, and a site's is that within a sphere whose radius is about 0.4 of its atom's shortest bond.", "A label such as V1 counts that element's sites, in the structure's order.", "Moments that are too large can reverse the polarisation's sign, as they do in iron.", "r²SCAN puts the magnetic metals Cr, Fe and Co too low in energy beside many of their compounds, so one that has been made can seem unstable, most of all where that element is among its competing phases.", "In our tests r²SCAN made most magnetic metals' net moments too large, a few by over half. A weak moment can be several times too large, and even a large one may not be real."], "caution": "Some of these results are doubtful; see the notes after them.", "structure": {"cell": {"a": 4.64, "b": 4.642, "c": 9.276}, "sites": [["V", "2m", 0, 0.2499, 0], ["V", "2n", 0, 0.2475, 0.5], ["V", "2s", 0.5, 0, 0.1259], ["V", "2s", 0.5, 0, 0.3748], ["V", "4x", 0.2491, 0.5, 0.2487], ["Fe", "1f", 0.5, 0.5, 0], ["Fe", "2q", 0, 0, 0.2514], ["Ni", "1h", 0.5, 0.5, 0.5]], "relaxed_in": "r²SCAN", "starting_structure": "a guess, made by putting other elements into another crystal's structure, and relaxing or resizing it with learned potentials"}, "values": {"magnetic_order": "ferrimagnetic", "kind_of_order_is_decided_in_this_method": false, "net_moment_μB_per_formula_unit": 0.54, "magnetisation_T": 0.032, "site_moments_μB": {"V1": -0.31, "V2": -0.14, "V3": -0.3, "V4": -0.16, "V5": -0.25, "Fe1": 1.64, "Fe2": 1.45, "Ni": -0.04}, "spin_polarisation_at_fermi_level_percent": -12, "list_of_orders": [{"order": "parallel spins on Fe1 and Fe2 with V1, V3 and V5 opposed", "energy_meV_per_magnetic_atom": 0}, {"order": "spins opposed in none of the Fe1–Fe2 pairs at 4.03 Å and all of the Fe2–Fe2 pairs at 4.61 Å", "energy_meV_per_magnetic_atom": 0.7}, {"order": "spins opposed in all of the Fe1–Fe2 pairs at 4.03 Å and none of the Fe2–Fe2 pairs at 4.61 Å (0.5 μB on Fe)", "energy_meV_per_magnetic_atom": 37}]}, "ground_state": {"method": "r²SCAN", "program": "dft", "energy_above_hull_meV_per_atom": 5}, "notes_on_the_results": {"notes": ["By their coarse meshes of k-points, the list's energies can be several meV off.", "The polarisation is averaged over about 0.1 eV, and is negative since it favours the minority spin.", "The magnetic order is undecided, since the lowest states are too close to rank with confidence. One of them has opposed spins and no net moment, and the values are for another.", "This is the lowest state found from 23 collinear starts. The list's distances and energies, per Fe, are from rougher runs with fewer k-points, on the structure relaxed from parallel spins. With the full k-points, and relaxed only where that promised a gain, the best other state whose large spins aren't parallel lies 1.2 meV per Fe higher. The list leaves out the state without moments, which lies at +37."]}}